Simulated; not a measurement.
{"formula": "Rb5HfS4", "space_group": "Pmmn", "property": "Bader charges", "method": {"name": "r²SCAN+rVV10, with Bader's analysis of the density", "program": "our DFT code", "known_error": "In our tests on over 100 crystals, our DFT code's and VASP's mean charges of an element differed by 0.01 e in the median, and by about 0.3 e at most, in perchlorates, where our DFT code's match a calculation with all the electrons."}, "notes": ["A Bader charge is not an oxidation state: in a salt it's usually smaller, and in an alloy it also counts how the atoms share the space.", "Our own script averages the atoms' charges, and gives any maximum of the density on a bond between two like atoms of a non-metal or metalloid to those atoms.", "Electrons between the atoms, as in an electride, count as an atom's unless the density has a maximum there.", "The values leave out spin–orbit coupling.", "The remaining notes are on the crystal's structure and ground state.", "r²SCAN+rVV10 can give a metal moments that are too large, or that the real one lacks, and can choose the wrong order."], "caution": "The crystal's structure or ground state is in some doubt; see the notes after the results.", "structure": {"origin_choice": 2, "cell": {"a": 9.829, "b": 10.405, "c": 7.565}, "sites": [["Rb", "2a", 0.25, 0.25, 0.1688], ["Rb", "8g", 0.0081, 0.0659, 0.7308], ["Hf", "2b", 0.25, 0.75, 0.8172], ["S", "4e", 0.25, 0.5581, 0.993], ["S", "4f", 0.5502, 0.25, 0.3642]], "relaxed_in": "r²SCAN+rVV10", "starting_structure": "a calculated one from the Alexandria database"}, "values": {"mean_charges_e": {"Rb": 0.75, "Hf": 2.1, "S": -1.38}, "mean_basin_volumes_Å3": {"Rb": 34.1, "Hf": 15.6, "S": 43.6}, "electrons_outside_the_atoms_per_formula_unit": 0.32}, "ground_state": {"method": "r²SCAN+rVV10", "program": "our DFT code", "energy_above_hull_meV_per_atom": 78, "magnetic_order": "ferromagnetic", "kind_of_order_is_decided_in_this_method": false}, "notes_on_the_results": {"notes": ["The density has maxima away from the nuclei, whose 0.32 electrons per formula unit belong to no atom.", "The basins leave out 7% of the cell, where the density is under 0.001 electrons per bohr³ or belongs to no atom.", "The remaining notes are on the crystal's structure and ground state.", "The magnetic order is undecided, since a rougher run with opposed spins, which are slight within the atomic spheres, ended near or below parallel spins and wasn't followed up."]}, "run_times": {"this_property": ["Our DFT code, r²SCAN+rVV10 single point with Bader charges (20 atoms, 120 k-points, spin-polarised): 2.9 min on 16 vCPUs (Intel Xeon)."]}}